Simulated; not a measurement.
{"formula": "BeB12C2", "space_group": "R-3m", "property": "band gap and magnetic moments under pressure", "method": {"name": "r²SCAN, from cells of slightly less and more volume with the shape and atoms relaxed, at 0 K", "program": "dft", "known_error": "In our tests of r²SCAN on nine mostly stiff crystals without moments, the gap's dE/d ln V was on average 1.0 eV from the measured one and its dE/dP 7 meV per GPa, though a soft crystal's error per GPa can be many times that, and those tests say nothing of a magnet's slopes."}, "notes": ["The remaining notes are on the crystal's structure and ground state.", "r²SCAN can choose the wrong magnetic order, or give one to a crystal that really has none."], "caution": "Some of these results are doubtful; see the notes after them.", "structure": {"cell": {"a": 5.594, "c": 12.324}, "sites": [["Be", "3a", 0, 0, 0], ["B", "18h", 0.1097, 0.8903, 0.3872], ["B", "18h", 0.1612, 0.8388, 0.1422], ["C", "6c", 0, 0, 0.1349]], "relaxed_in": "r²SCAN", "starting_structure": "a calculated one from the Materials Project"}, "values": {"gap_slope_with_pressure_meV_per_GPa": 3.5, "gap_slope_with_log_volume_eV": -0.8, "least_direct_gap_slope_with_log_volume_eV": -0.47, "log_moment_slope_with_log_volume": 0.0, "hydrostatic_bulk_modulus_GPa": 228}, "ground_state": {"method": "r²SCAN", "program": "dft", "energy_above_hull_meV_per_atom": 97, "band_gap_eV": 0.33, "magnetic_order": "antiferromagnetic"}, "notes_on_the_results": {"notes": ["With 1% less and more volume (steps of 0.01 in ln V), and the shape and atoms relaxed, in the same magnetic order, the pressure changes by +2.32 and −2.24 GPa, which is a bulk modulus of 228 GPa. Each 1% of volume changes a by 0.31% and c by 0.39%.", "The r²SCAN gap changes by +8 meV when squeezed and by −8 meV when stretched, so dE/d ln V is −0.80 eV and dE/dP is 3.5 meV per GPa.", "The least direct gap changes by +5 meV when squeezed and by −5 meV when stretched, so its dE/d ln V is −0.47 eV and its dE/dP is 2.0 meV per GPa.", "The integral of the spin density's size, which is 0.09 μB per atom, changes by 0.00% when squeezed and by 0.00% when stretched, so d ln m/d ln V is 0.00.", "A slope of under 1 eV in the volume is within the method's error, so even its sign is unsure.", "The remaining notes are on the crystal's structure and ground state.", "In r²SCAN, a gap as narrow as this crystal's is often half the real one, or less."]}, "run_times": {"this_property": ["r²SCAN relaxation in a fixed cell, 5 runs (30 atoms, 196 k-points, spin-polarised): from 11 s (1 step) to 16 s (4 steps) on 16 vCPUs (AMD EPYC), summing to 68 s.", "r²SCAN single point with band energies, 3 runs (30 atoms, 196 k-points, bands at 31 k-points, spin-polarised): 9 to 11 s each on 16 vCPUs (AMD EPYC), summing to 30 s.", "Together these used 26 vCPU-minutes."]}}